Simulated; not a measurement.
{"formula": "Y3Ag2Al9", "space_group": "Immm", "property": "phonon-limited electrical resistivity", "method": {"name": "Harmonic phonons and their coupling to the electrons by linear response in r²SCAN, without spin–orbit coupling, and then the Boltzmann equation, whose result our own script scales to the converged plasma energy", "program": "dft", "known_error": "In our tests it gave 0.35 to 1.6 times the measured resistivities of 37 compounds, and typically 0.85 times."}, "notes": ["The mesh of phonons stands for a supercell 12 Å wide. The electrons' smearing of 0.4 eV, with which the phonons were calculated, can hide a weak charge-density wave. For the sums over the Fermi surface, the phonons and their coupling were interpolated onto a much denser mesh.", "The resistivity that is given without an axis is the inverse of the conductivity's mean over directions, the mean free path is a mean too, and the plasma energy a root mean square.", "In our tests on 20 superconductors, λ in r²SCAN was typically 1.5 times the value inferred from experiment."], "caution": "Some of these results are doubtful; see the notes after them.", "values": {"resistivity_300K_microohm_cm": 31, "resistivity_by_axis_300K_microohm_cm": {"a": 23, "b": 32, "c": 46}, "resistivity_rise_300K_percent_per_K": 0.37, "resistivity_77K_microohm_cm": 4.5, "resistivity_of_8nm_wire_along_best_of_three_axes_300K_microohm_cm": 51, "current_weighted_mean_free_path_300K_nm": 10, "drude_lifetime_300K_fs": 17, "electronic_thermal_conductivity_by_wiedemann_franz_300K_W_per_m_K": 23, "plasma_energy_eV": 3.1, "plasma_energy_by_axis_eV": {"a": 3.6, "b": 3.1, "c": 2.5}, "root_mean_square_fermi_speed_1e6_m_per_s": 0.5, "states_of_both_spins_at_fermi_level_per_eV_per_atom": 0.28, "electron_phonon_coupling_lambda": 0.26, "transport_electron_phonon_coupling": 0.27, "phonon_energy_below_which_half_of_the_transport_coupling_lies_meV": 17, "phonon_energy_below_which_half_of_the_resistivity_at_77K_lies_meV": 13}, "structure": {"cell": {"a": 4.311, "b": 10.063, "c": 12.439}, "sites": [["Y", "2a", 0, 0, 0], ["Y", "4i", 0, 0, 0.3094], ["Ag", "4h", 0, 0.2099, 0.5], ["Al", "2d", 0.5, 0, 0.5], ["Al", "8l", 0, 0.2788, 0.1335], ["Al", "8l", 0, 0.3717, 0.3386]], "relaxed_in": "r²SCAN", "starting_structure": "a calculated one from the Alexandria database"}, "ground_state": {"method": "r²SCAN", "program": "dft", "energy_above_hull_meV_per_atom": 14, "magnetic_order": "none"}, "notes_on_the_results": {"notes": ["In μΩ cm, the resistivity is 1207 times the transport coupling, λ_tr, over the square of the plasma energy in eV, times 0.94 for how fully 300 K excites the phonons, and times 0.98 for the rest: the current favours the states that scatter least, and the bands change within kT of the Fermi level. The rise with temperature and the value at 77 K are by Ziman's formula, which at 77 K lay 10 to 80% above the full Boltzmann equation in our tests.", "The wire is a square one along a, the best of three directions at right angles, whose walls scatter every electron diffusely. Wires in other directions may differ: in our two tests on cubic metals, they gave up to 7% more in NiAl, and about twice as much in ReO₃.", "The mean free path isn't scaled to the converged plasma energy, and its convergence with the mesh for the Fermi surface wasn't checked. With an eighth of the points on the mesh for the Fermi surface, the resistivity comes out within 1%, and the wire's differs by under 1%. The full mesh's density of states is within 3% of the converged one. The phonons' own mesh wasn't refined. The phonons were calculated directly at none of the wavevectors that would double the primitive cell, so an instability there could be missed."]}, "run_times": {"this_property": ["r²SCAN single point (14 atoms, 40 k-points): 9 s on 4 vCPUs (Intel Xeon).", "r²SCAN single point (14 atoms, 324 k-points): 12 s on 16 vCPUs (Intel Xeon).", "r²SCAN relaxation (14 atoms, 135 k-points, 4 steps): 10 s on 16 vCPUs (Intel Xeon).", "r²SCAN DFPT electron–phonon coupling with its ground state, Boltzmann resistivity and Eliashberg equations (14 atoms, 243 k-points, 9-point q-mesh, 4,608-point fine k- and q-mesh): 48 min on 60 vCPUs (Intel Xeon).", "Together these used 49 vCPU-hours."]}}